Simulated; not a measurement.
{"step": "MoCp(CO)2(NO)* + O* → Mo(CO)2(NO)* + cyclo[CH(O)CHCHCHCH]*", "abbreviations": {"Cp": "cyclopentadienyl, C5H5"}, "face": "Mo(111)", "about": "Part of a network of reactions for the thermal atomic layer deposition of Mo on itself. The slab was cut from the crystal at rev-vdW-DF2's lattice (a = 3.149 Å), and is 9.7 Å thick, with its lowest 50% of atoms held. In rev-vdW-DF2 its surface energy is 8% above that of the lowest face that was tried, (110). In rev-vdW-DF2's tests of this slab with Cl, CO and an adatom, a finer k-mesh than the energies' moved an energy of adsorption by up to 0.03 eV (1.5%), a wider cell (where the site was the same) by 0.010 eV (0.6%), and more held layers by 0.06 eV (3.7%), where the percentages are of those energies' mean size.", "method": "Plane-wave PAW DFT in our DFT code. rev-vdW-DF2 made the structures and vibrations, from starts that learned potentials proposed, and r²SCAN+rVV10, optB88-vdW and RPBE are single points on those structures. optB88-vdW is close kin to rev-vdW-DF2, so their agreement shows little, and RPBE has no dispersion, so it binds large fragments too weakly. A star marks what is adsorbed. Each fragment is alone in its cell on a clean face, where a film that grows is crowded and rough. Energies are electronic, with no zero-point energy unless they say so. The slab is Mo108, with its lowest 54 atoms held, in a cell of 1.55 nm² by 27.5 Å, with a dipole correction. Its k-mesh is 2×2 shifted for structures and 2×2 shifted for energies, which are extrapolated from a Gaussian smearing of 0.2 eV. Each energy had a search for lower electronic states. rev-vdW-DF2's also tested for a magnet, and the other methods have spin only where it found one. Wavenumbers are with the slab held still, so by the reduced mass the stretch of a bond to one of its atoms is too low, by up to about half where that atom is much the lighter. Reactants and products are each at their lowest found, and apart, from runs that aren't among those timed here. For a metal complex that any cycle doses, a whole silane, H2, O2, O3 and N2O, that is only among the forms in which it lands from the gas. Atoms count as bonded within 1.22 times the sum of their covalent radii plus 0.1 Å, and hollows of different stacking aren't told apart.", "search": "The learned potential PET-MAD began 64 scans, and refined the lowest. Another learned potential climbed from 32 copies of the lowest tops. DFT tried 2 of the lowest paths, and a lower one may exist. Moves between sites and conformers are taken to be faster than the step. One calculator jumped between all these structures, which is the likely cause of any warning on its trajectory's energy.", "known_errors": ["Against 15 barriers of small molecules on Ru, Rh, Ir and NiAl, derived from measurements (three are those of functionals that match molecular beams, one of them RPBE), the mean absolute error was 0.41 eV (46% of the mean size) in rev-vdW-DF2, 0.50 (55%) in r²SCAN+rVV10, 0.35 (39%) in optB88-vdW and 0.16 (18%) in RPBE. On average rev-vdW-DF2 put the 7 from the gas 0.56 eV (77%) too low, the 5 splittings on the surface 0.29 eV (31%) too low and the 3 recombinations 0.28 eV (22%) too high. In rev-vdW-DF2, 29 differences between them of over 0.2 eV (0.87 on average) were 58% off, and 86% had the right sign. So rev-vdW-DF2 missed our pass mark (0.2 eV and 25%, with differences under 50% off and 85% right in sign). RPBE met it. Trends between faces are barely tested. No measured case had a halogen, a precursor or a large ligand, or was on Mo or a silicide.", "In all 26 whole reactions that were checked against tabulated enthalpies (of metal halides, carbonyls and RuO₄), all four methods put the way from the gaseous precursor to the film too far uphill, by a mean 1.6 to 1.9 eV a molecule (47% to 57% of the mean size). Their spread doesn't show this error, and how it's shared among the steps is unknown.", "A random 162 steps were searched again on PET-MAD alone, about three times as hard and from another seed. In rev-vdW-DF2 its top was over 0.1 eV lower (about 14% of a typical barrier) in 24, and that much higher in 11. Only 10 of the lower ones were converged saddles that lead to the products, and those were at most 0.5 eV lower.", "As a test of the program alone, VASP made r²SCAN+rVV10 single points on the same structures for 1099 steps of smaller fragments without spin. Its barriers differed from our DFT code's by a mean 0.004 eV (0.6% of their mean size), and by at most 0.03."], "outcome": "On the lowest proposed path DFT couldn't converge this step's saddle, so the barrier is only an estimate, which may be too high or too low. The top is no stationary point: DFT relaxed it with its reacting coordinates held where PET-MAD's path was highest, and with springs on any other bond within the adsorbate that was about to part. Its distances from the slab were held too, as a first relaxation slid away from that point or was otherwise unsound. ", "reaction_energy_eV": {"rev-vdW-DF2": 1.22, "r²SCAN+rVV10": 1.23, "optB88-vdW": 1.26, "RPBE": 1.0, "range": "0.26 eV, 22% of their mean size (0.04 eV without RPBE)", "signs": "agree"}, "in_rev-vdW-DF2": {"apart": {"MoCp(CO)2(NO)*": "Mo to 6 Mo; C to 1 Mo (×6); O to 1 Mo; C to 2 Mo; O to 2 Mo (×2); N to 2 Mo", "O*": "O to 4 Mo", "Mo(CO)2(NO)*": "Mo to 7 Mo; C to 2 Mo; O to 2 Mo (×3); C to 1 Mo; N to 2 Mo", "cyclo[CH(O)CHCHCHCH]*": "O to 1 Mo; C to 1 Mo (×2); C to 2 Mo (×2)"}, "at_the_top": {"bonds_to_the_slab_Å": {"Mo1–Mo(s)": [2.67, 2.69, 2.86, 2.93, 3.02, 3.1, 3.39], "C2–Mo(s)": [2.44], "C4–Mo(s)": [2.62], "C6–Mo(s)": [2.22, 2.54], "C8–Mo(s)": [2.25, 2.27], "H9–Mo(s)": [2.14], "C12–Mo(s)": [2.22], "O13–Mo(s)": [2.29], "C14–Mo(s)": [2.05, 2.15], "O15–Mo(s)": [2.13, 2.28], "N16–Mo(s)": [2.01, 2.09], "O17–Mo(s)": [2.14, 2.19], "O18–Mo(s)": [2.31, 2.31, 2.44, 2.48]}, "own_bonds_Å": {"C2–C4": 1.38, "C4–C6": 1.47, "C6–C8": 1.52, "C2–C10": 1.51, "C8–C10": 1.55, "Mo1–C12": 1.97, "C12–O13": 1.23, "Mo1–C14": 2.11, "C14–O15": 1.31, "Mo1–N16": 2.12, "N16–O17": 1.44, "C10–O18": 1.43}, "bader_charge_e": -3.99, "bader_charges_e": {"Mo1": 0.86, "C2": -0.17, "C4": -0.1, "C6": -0.3, "C8": -0.38, "C10": 0.47, "C12": 0.33, "O13": -1.12, "C14": -0.04, "O15": -1.13, "N16": -0.73, "O17": -0.71, "O18": -1.13}, "work_function_eV": {"clean": 4.27, "with_it": 4.3}, "d_band_centre_of_the_bonded_atoms_when_clean_eV": -0.15, "largest_move_of_a_slab_atom_Å": 0.55, "wavenumbers_cm-1": "44 118 127 140 154 166 167 179 184 192 225 231 282 311 312 337 350 367 401 422 443 446 449 464 502 513 536 556 640 674 721 758 790 849 860 889 931 970 977 1012 1070 1105 1155 1174 1220 1271 1312 1459 1552 2675 2844 2901 3082 3100", "structure_Å": "Mo1 0.00 0.00 1.10; C2 -3.55 1.23 2.37; H3 -2.77 0.73 2.94; C4 -3.59 2.59 2.12; H5 -2.79 3.28 2.38; C6 -4.89 3.00 1.57; H7 -5.43 3.81 2.11; C8 -5.65 1.70 1.40; H9 -6.64 1.76 1.94; C10 -4.78 0.51 1.86; H11 -5.29 -0.09 2.64; C12 -0.36 -1.68 2.07; O13 -0.45 -2.85 2.40; C14 2.06 -0.45 1.21; O15 2.70 -1.59 1.36; N16 0.45 2.07 1.22; O17 -0.24 3.33 1.38; O18 -4.40 -0.39 0.82; Mo(s) -0.47 -0.11 -1.54; Mo(s) -2.60 -1.35 -0.59; Mo(s) -0.49 2.44 -0.60; Mo(s) 1.74 -1.39 -0.69; Mo(s) -2.69 1.18 0.09; Mo(s) -0.50 -2.71 0.11; Mo(s) 2.15 1.40 0.35; Mo(s) -5.00 2.56 -0.61; Mo(s) -4.90 5.06 0.07; Mo(s) -7.33 1.12 0.01; Mo(s) 4.02 -2.65 0.06; Mo(s) -0.38 5.02 0.08; Mo(s) -4.91 -0.05 -1.41; Mo(s) -4.94 -2.50 0.03"}}, "notes": ["Whatever has over nine atoms other than H is in a wider cell than the rest. Each energy is taken against its own cell's clean slab."], "doubts": ["Some of these results are doubtful; see the notes after them."], "notes_on_the_results": {"doubts": ["MoCp(CO)2(NO)* has a ring that lies on the slab, and holds its Mo by only one carbon, so it's well on the way to splitting."]}, "run_times": ["a search for a fragment's poses with the learned potential PET-MAD (125 atoms): 3,898 s on 16 vCPUs (Intel Xeon).", "a search for a step's saddles with the learned potential PET-MAD (126 atoms): 3,729 s on 16 vCPUs (Intel Xeon).", "rev-vdW-DF2 search for a saddle and its ends in our DFT code, with the learned potential PET-MAD choosing the steps (126 atoms): 3,494 s on 16 vCPUs (AMD EPYC).", "rev-vdW-DF2 relaxation of a slab in our DFT code (108 atoms): 110 s on 16 vCPUs (AMD EPYC).", "rev-vdW-DF2 single point on a slab in our DFT code, with a search for lower electronic states, 3 runs (108 to 126 atoms): 54 to 1,340 s each on 16 vCPUs (AMD EPYC, Intel Xeon).", "r²SCAN+rVV10 single point on a slab in our DFT code, with a search for lower electronic states, 2 runs (108 to 126 atoms): 291 to 330 s each on 16 vCPUs (AMD EPYC, Intel Xeon).", "optB88-vdW single point on a slab in our DFT code, with a search for lower electronic states, 2 runs (108 to 126 atoms): 64 to 88 s each on 16 vCPUs (AMD EPYC).", "RPBE single point on a slab in our DFT code, with a search for lower electronic states, 2 runs (108 to 126 atoms): 70 to 279 s each on 16 vCPUs (AMD EPYC, Intel Xeon).", "searches for saddles and their ends with a learned potential, and not DFT (126 atoms): 39 s on one shared H100.", "rev-vdW-DF2 relaxation of a held top in our DFT code, with the learned potential PET-MAD choosing the steps (126 atoms): 426 s on 16 vCPUs (Intel Xeon).", "rev-vdW-DF2 force constants of an adsorbate by finite differences in our DFT code, 3 runs (126 atoms): 2,331 to 4,353 s each on 16 vCPUs (Intel Xeon)."]}